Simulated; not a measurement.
{"material": "Pnma LaLuO₃(111) on Fm-3m Cu(110)", "what": "A dielectric film's permittivity, and the inverse capacitance of its ideal interface, calculated in r²SCAN+rVV10", "check_against_measurements": "The interface capacitance from this method failed its check against measurements, so it is only an ideal, abrupt interface's and shouldn't be taken for a real device's. On six measured capacitors it did worse than guessing, being about 60 m²/F too low for two of amorphous Al₂O₃, for which sapphire stood in, and from 7 too low to 9 too high for the others. The permittivities were far better than guessing, but also missed the bars that were set beforehand: the static one through a few crystals with soft modes, and the electronic one narrowly.", "cell": {"method": "Both lattices are from r²SCAN+rVV10 in VASP, and the electrode is strained to fit the film. This is the pair's smallest fit, whose faces needn't be those that would grow. The learned potential PET-MAD, with D3's dispersion, relaxed 32 placings and chose the endings and how the two lie. r²SCAN+rVV10 in our DFT code then relaxed the stack to 0.01 eV/Å, within any symmetry that it nearly had, and with the electrode's last 3 Å held where that potential left it. The DFT runs have no spin. It wasn't searched for unstable modes, and nothing tests whether the two would react.", "film": {"bulk_lattice_lengths_A": [5.956, 8.295, 5.778], "atoms": 120, "thickness_between_outer_atoms_A": 21.5, "plane_at_the_interface_before_relaxing": "3 O and 1 La"}, "electrode": {"bulk_lattice_lengths_A": [3.569, 3.569, 3.569], "atoms": 72, "thickness_between_outer_atoms_A": 9.3, "plane_at_the_interface_before_relaxing": "9 Cu", "strain_in_the_plane": "−0.4% and −4.7%"}, "shortest_distance_across": "1.92 Å, from the electrode's Cu to the film's O"}, "definitions": "The permittivity is along the film's normal. For a film of thickness t, 1/C per area is t/(ε ε₀) plus this one interface's inverse capacitance, and a capacitor's other interface adds its own. t counts from where the film would begin if all its atoms had the density of its middle, and each Å by which that plane is moved into the film adds 11.29/ε m²/F. A negative value only means that the film acts thinner than t. The added oxide thickness is the same quantity in Å of SiO₂. The electrode's imperfect screening is included. A small part of that, the Fermi level's rise within its bands, was worked out from its levels outside the program. Here t counts from 0.96 Å above the electrode's highest atom. Our DFT code's own output counts t from the input's dielectric_boundary, midway between the two sides, and lacks that small part, so it prints another value.", "with_relaxed_ions": {"method": "r²SCAN+rVV10, on 4×3 k-points with 0.15 eV of Gaussian smearing. A charged sheet over the film draws in 3×10¹² electrons per cm², and the values come from a straight line through the potential's change in the film. The ions relax in its field, at 0 K, with the film free along its normal and in shear but clamped in its plane. Constant forces cancel those that the first relaxation left.", "program": "Our DFT code (PAW, 500 eV)", "known_error": "The permittivity was a median of 4% from measurements at room temperature, on 39 crystals, but four of the five measured above 30 came out 18 to 110% too high. The inverse capacitance failed its check, and in trials on about 40 stacks a thicker film, a tighter relaxation or an electrode's finer k-mesh moved it by up to 0.8 m²/F, but for one that then fell into another structure.", "warnings": ["Some of these results are doubtful; see the notes after them."], "why_null": "The film is too thin or uneven for one permittivity, which varies by 3% in its middle.", "errors_from_the_lines_bend_and_any_leak_alone": {"permittivity": 0.9, "inverse_capacitance_m2_per_F": 0.1}, "static_permittivity": null, "inverse_interface_capacitance_m2_per_F": 1.1, "added_oxide_thickness_A": 0.4, "notes_on_the_results": {"warnings": ["The gate stack's results may be inaccurate because the permittivity varies by 3.0% near the middle of the film. Use a thicker film of one material."]}}, "with_frozen_ions": {"method": "r²SCAN+rVV10, on 4×3 k-points with 0.15 eV of Gaussian smearing. A charged sheet over the film draws in 3×10¹² electrons per cm², and the values come from a straight line through the potential's change in the film. The ions are frozen.", "program": "Our DFT code (PAW, 500 eV)", "known_error": "The permittivity was 5% too high on average, against 36 measured crystals. This inverse capacitance wasn't compared with measurements. A k-mesh twice as fine moved it by up to 0.3 m²/F on ten electrodes. VASP repeated it within 0.5 on five of the six stacks that had a value in both codes.", "errors_from_the_lines_bend_and_any_leak_alone": {"permittivity": 0.006, "inverse_capacitance_m2_per_F": 0.04}, "electronic_permittivity": 4.44, "inverse_interface_capacitance_m2_per_F": 0.8, "added_oxide_thickness_A": 0.3}, "bulk_crystal": {"method": "The dielectric response of the film's bulk crystal in r²SCAN+rVV10, along the film's normal, at 0 K and in a fixed cell", "program": "our DFT code", "known_error": "Against measurements, the electronic value was 5% too high on average (41 crystals). The static one was a median of 5% off (43), but up to 60% too high where a mode is soft, and over three times too high in rutile.", "warnings": ["Some of these results are doubtful; see the notes after them."], "pressure_at_this_lattice_GPa": 2.5, "static_permittivity": 28.1, "electronic_permittivity": 4.44, "notes_on_the_results": {"warnings": ["The static dielectric tensor may be off by 0.1% because a polar mode is soft. Rerun with .accuracy('high') and without any SCF tolerance, then compare the two tensors."]}}, "structure": {"about": "As relaxed above. The first 120 atoms are the film's.", "cell_in_the_plane_A": [[8.298, 0.0], [4.023, 9.274]], "symbols": "La O O O Lu Lu O O O La La O O O Lu Lu O O O La La O O O Lu Lu O O O La La O O O Lu Lu O O O La La O O O Lu Lu O O O La La O O O Lu Lu O O O La La O O O Lu Lu O O O La La O O O Lu Lu O O O La La O O O Lu Lu O O O La La O O O Lu Lu O O O La La O O O Lu Lu O O O La La O O O Lu Lu O O O La Cu Cu Cu Cu Cu Cu Cu Cu Cu Cu Cu Cu Cu Cu Cu Cu Cu Cu Cu Cu Cu Cu Cu Cu Cu Cu Cu Cu Cu Cu Cu Cu Cu Cu Cu Cu Cu Cu Cu Cu Cu Cu Cu Cu Cu Cu Cu Cu Cu Cu Cu Cu Cu Cu Cu Cu Cu Cu Cu Cu Cu Cu Cu Cu Cu Cu Cu Cu Cu Cu Cu Cu", "positions_A": "5.98 8.55 38.42; 7.26 3.36 38.02; 8.48 0.57 37.95; 5.49 6.19 38.27; 7.58 5.45 37.80; 3.50 5.57 37.61; 9.76 4.96 37.78; 3.14 1.22 37.65; 7.92 7.52 37.22; 1.23 2.60 37.14; 5.80 2.56 36.64; 5.58 8.53 36.12; 3.19 7.00 36.19; 4.14 4.21 36.22; 11.85 9.15 35.96; 3.58 0.03 35.85; 7.33 5.07 35.72; 7.94 2.05 35.51; 5.70 0.23 35.45; 5.56 6.50 35.02; 9.39 6.57 35.11; 2.83 1.69 34.70; 7.40 7.82 34.23; 9.78 4.43 34.17; 3.52 3.66 34.13; 7.75 3.66 34.04; 5.65 3.02 33.95; 3.88 8.82 33.79; 4.22 5.63 33.31; 6.02 0.84 33.05; 1.71 0.79 32.87; 9.80 7.09 32.81; 7.40 5.25 32.54; 8.23 2.31 32.41; 7.76 7.41 32.13; 3.56 7.40 32.16; 3.18 3.20 31.98; 4.01 0.30 31.89; 5.66 7.68 31.57; 9.72 4.73 31.51; 5.43 4.67 31.39; 11.16 9.13 30.98; 3.17 6.00 30.52; 5.77 2.51 30.48; 7.85 1.83 30.30; 3.71 1.82 30.33; 1.64 1.14 30.15; 8.25 6.95 30.05; 8.55 3.82 29.64; 5.98 8.25 29.24; 10.03 8.22 29.12; 5.77 5.29 29.09; 3.44 3.37 28.76; 4.22 0.45 28.67; 3.71 5.54 28.44; 7.85 5.53 28.44; 7.46 1.36 28.20; 3.98 7.71 28.12; 9.94 5.78 27.77; 5.67 2.87 27.74; 1.43 2.83 27.63; 7.16 7.26 27.24; 7.45 4.14 26.78; 1.75 0.65 26.74; 7.85 9.25 26.56; 12.01 9.25 26.56; 9.94 8.56 26.41; 4.24 5.06 26.35; 4.53 1.96 25.88; 10.27 6.39 25.51; 6.01 6.34 25.41; 1.75 3.42 25.34; 7.70 1.50 24.99; 4.23 7.84 24.95; 7.97 3.68 24.68; 3.84 3.68 24.69; 7.48 8.80 24.45; 8.25 5.85 24.40; 5.92 3.94 24.01; 1.67 1.03 23.97; 5.70 0.98 23.86; 3.15 5.41 23.52; 3.44 2.32 23.01; 10.06 8.07 22.99; 3.85 7.38 22.85; 7.98 7.38 22.85; 5.92 6.74 22.63; 8.54 3.16 22.61; 0.50 0.09 22.16; 6.23 4.58 21.69; 2.00 4.47 21.67; 6.03 1.50 21.54; 7.72 8.96 21.31; 8.50 6.00 21.21; 3.96 1.84 20.91; 8.12 1.82 20.93; 3.42 6.86 20.74; 4.24 4.00 20.57; 1.89 2.03 20.27; 10.00 8.41 20.38; 5.74 8.39 20.20; 7.44 3.56 19.80; 7.82 0.29 19.37; 6.00 6.16 19.33; 8.22 5.52 19.07; 3.85 5.56 19.01; 10.19 4.73 19.10; 4.31 1.50 18.74; 8.66 7.58 18.61; 2.24 2.71 18.00; 6.32 2.82 17.84; 6.07 8.95 17.83; 3.74 7.08 17.38; 4.49 4.25 17.31; 8.17 -0.03 17.28; 8.24 9.16 17.40; 7.49 4.89 17.10; 8.58 2.08 17.00; 6.16 0.60 16.90; 5.95 6.56 16.90; 1.99 0.91 6.00; 8.43 1.94 7.21; 2.00 0.91 8.53; 8.43 1.94 9.82; 1.98 0.92 11.10; 8.37 1.96 12.42; 1.93 1.02 13.64; 8.43 2.09 15.06; 4.28 1.94 6.00; 2.43 2.97 7.21; 4.29 1.94 8.53; 2.43 2.98 9.79; 4.28 1.94 11.11; 2.44 3.01 12.32; 4.25 2.00 13.73; 2.42 3.01 14.87; 5.15 6.06 6.00; 3.29 7.09 7.21; 5.15 6.06 8.53; 3.31 7.10 9.83; 5.16 6.05 11.13; 3.35 7.10 12.51; 5.22 5.96 13.82; 3.35 7.06 15.18; 6.57 2.97 6.00; 4.72 4.00 7.21; 6.58 2.97 8.53; 4.71 4.00 9.82; 6.55 2.97 11.11; 4.71 4.01 12.44; 6.50 2.96 13.75; 4.62 4.01 15.29; 7.44 7.09 6.00; 5.58 8.12 7.21; 7.44 7.09 8.53; 5.59 8.12 9.81; 7.46 7.06 11.13; 5.61 8.11 12.35; 7.47 6.97 13.81; 5.55 8.23 14.71; 8.87 4.00 6.00; 7.01 5.03 7.21; 8.87 4.00 8.53; 7.00 5.03 9.81; 8.86 4.01 11.08; 7.02 5.00 12.45; 8.93 4.00 13.61; 7.28 4.70 15.14; 9.73 8.12 6.00; 7.88 9.15 7.21; 9.73 8.12 8.53; 7.88 9.14 9.80; 9.76 8.11 11.14; 7.87 9.13 12.33; 9.74 8.06 13.78; 7.76 9.15 14.73; 2.86 5.03 6.00; 9.30 6.06 7.21; 2.86 5.03 8.53; 9.31 6.07 9.80; 2.87 5.07 11.12; 9.33 6.06 12.40; 2.92 5.05 13.75; 9.38 5.98 14.99; 12.02 9.15 6.00; 6.14 0.91 7.21; 12.03 9.15 8.53; 6.14 0.90 9.83; 12.02 9.15 11.14; 6.09 0.90 12.46; 11.95 9.22 13.78; 6.03 0.90 15.00"}, "run_times": ["structure search with the learned potential PET-MAD and D3 (192 atoms): 412 s on 16 vCPUs (AMD EPYC).", "r²SCAN+rVV10 relaxation of the stack in our DFT code (192 atoms): 1,845 s on 32 vCPUs (AMD EPYC).", "r²SCAN+rVV10 gating of the stack with frozen ions in our DFT code (192 atoms): 1,664 s on 60 vCPUs (Intel Xeon).", "r²SCAN+rVV10 gating of the stack with relaxed ions in our DFT code (192 atoms): 8,825 s on 60 vCPUs (Intel Xeon).", "r²SCAN+rVV10 dielectric response of the bulk crystal in our DFT code (20 atoms): 229 s on 16 vCPUs (AMD EPYC)."]}